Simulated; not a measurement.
{"formula": "Ce2AuP2O", "space_group": "P-1", "property": "band gap", "method": {"name": "HSE06, without phonons or spin–orbit coupling", "program": "dft", "known_error": "We have no test on such magnets, and in our tests on 44 magnetic insulators of 3d metals HSE06 missed the measured gap by 0.7 eV on average."}, "notes": ["The least direct gap is taken within one spin.", "HSE06's band edges were sought on its k-mesh, at points where the ground state's bands lie at or near their edges, and where its own levels pointed to a narrower gap. So a place that symmetry doesn't fix is usually taken from those bands, and is only rough.", "Spin–orbit coupling, which is left out, splits a partly filled f shell, and may change this gap markedly.", "Coordinates of k are in the reciprocal axes of the conventional cell.", "The remaining notes are on the crystal's structure and ground state.", "r²SCAN leaves the 4f electron of trivalent Ce at the Fermi level, which can make an insulator a metal. A partly filled 4f shell has several states in r²SCAN, and a calculation can end in one that is up to 0.1 eV per atom above the lowest.", "r²SCAN can choose the wrong magnetic order, or give one to a crystal that really has none."], "caution": "The crystal's structure or ground state is in some doubt; see the notes after the results.", "structure": {"cell": {"a": 4.242, "b": 7.897, "c": 7.942, "alpha": 77.72, "beta": 75.15, "gamma": 75.28}, "sites": [["Ce", "2i", 0.1356, 0.1863, 0.0464], ["Ce", "2i", 0.1827, 0.7654, 0.3848], ["Au", "2i", 0.404, 0.3724, 0.2949], ["P", "2i", 0.1519, 0.4745, 0.7332], ["P", "2i", 0.4265, 0.954, 0.6429], ["O", "2i", 0.274, 0.8718, 0.0764]], "relaxed_in": "r²SCAN", "starting_structure": "a measured one from the Crystallography Open Database"}, "values": {"band_gap_eV": 0.37, "gap_type": "between opposite spins", "valence_top_at": "Γ", "conduction_bottom_at": "near k = (0.42, 0.24, 0.7)", "least_direct_gap_eV": 0.63, "least_direct_gap_at": "near k = (0.04, 0.09, −0.14)", "band_gap_with_spin_orbit_eV": null}, "ground_state": {"method": "r²SCAN", "program": "dft", "energy_above_hull_meV_per_atom": 0, "band_gap_eV": 0.08, "band_gap_with_spin_orbit_eV": 0.07, "magnetic_order": "ferromagnetic", "kind_of_order_is_decided_in_this_method": false}, "notes_on_the_results": {"notes": ["The valence top is in the minority spin, and the conduction bottom in the other.", "HSE06 with spin–orbit coupling isn't set up here for magnets. The change that the coupling makes in r²SCAN would leave a gap of 0.35 eV, but what it does to this partly filled shell there needn't hold in HSE06.", "The remaining notes are on the crystal's structure and ground state.", "The crystal's relaxation began in space group C2/m with 12 atoms in the primitive cell, and didn't keep that symmetry.", "The magnetic order is undecided, since an order that lay near or below parallel spins in rougher runs has no final run on this structure."]}, "run_times": {"this_property": ["HSE06 single point with band energies, 7 runs (12 atoms, 40 k-points, spin-polarised): from 20 min (bands at 10 k-points) to 2.0 h (bands at 15 k-points) on 16 vCPUs (AMD EPYC), summing to 9.8 h.", "PBEsol+U single point, with its SCF unconverged, 2 runs (12 atoms, 12 k-points, spin-polarised): 5.6 to 6.2 min each on 4 vCPUs (AMD EPYC).", "PBEsol+U single point, 2 runs (12 atoms, 12 k-points, spin-polarised): 23 s to 8.7 min each on 4 vCPUs (AMD EPYC).", "PBEsol+U search for the lowest filling of the orbitals (12 atoms, 12 k-points, spin-polarised, light settings): 47 s on 4 vCPUs (AMD EPYC).", "Together these used 159 vCPU-hours."]}}